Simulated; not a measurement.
{"formula": "CuCoAlO4", "space_group": "P4_122", "property": "refractive index and optical absorption", "method": {"name": "r²SCAN+U by independent particles, moved to HSE06's gap, without excitons, local fields, phonons or spin–orbit coupling", "program": "dft", "known_error": "We have no test on magnets, and in our tests on 54 other crystals with direct gaps over 1.2 eV, it missed the refractive index measured below the gap by 3% on average."}, "notes": ["The onsets share the error of HSE06's gap. In our tests on 44 magnetic insulators of 3d metals, HSE06 missed the measured gap, mostly an edge of absorption, by 0.7 eV on average, and was usually too wide.", "The remaining notes are on the crystal's structure and ground state.", "r²SCAN binds monovalent Cu in oxides too weakly against divalent Cu and the metal, by about 0.1 eV for each Cu atom in our test against measurement. So it makes Cu₂O unstable against CuO and Cu, though the real one is stable.", "r²SCAN+U can choose the wrong magnetic order, or give one to a crystal that really has none."], "caution": "Some of these results are doubtful; see the notes after them.", "values": {"refractive_index_at_long_wavelengths": 2.44, "electronic_permittivity": 5.97, "refractive_index_at_589_nm": 3.11, "refractive_index_at_589_nm_by_polarisation": {"across c": 3.24, "along c": 2.87}, "birefringence_at_long_wavelengths": 0.115, "birefringence_at_589_nm": 0.563, "abbe_number": null, "onset_of_direct_absorption_at_1_per_μm_eV": 1.91, "onset_above_band_gap_eV": 0.14, "onset_of_direct_absorption_at_10_per_μm_eV": 2.21, "direct_absorption_at_589_nm_per_μm": 6.9, "efficiency_of_an_ideal_solar_cell_0.5_μm_thick_by_direct_absorption_percent": 23.3}, "structure": {"cell": {"a": 5.793, "c": 8.165}, "sites": [["Cu", "4a", 0, 0.2549, 0], ["Co", "4c", 0.2485, 0.2485, 0.375], ["Al", "4b", 0.5, 0.2547, 0], ["O", "8d", 0.0305, 0.2602, 0.7571], ["O", "8d", 0.2606, 0.4799, 0.983]], "relaxed_in": "r²SCAN+U (U = 2.3 eV on Co)", "starting_structure": "a calculated one from the Open Quantum Materials Database"}, "ground_state": {"method": "r²SCAN+U", "program": "dft", "energy_above_hull_meV_per_atom": 18, "magnetic_order": "antiferromagnetic", "kind_of_order_is_decided_in_this_method": false}, "notes_on_the_results": {"notes": ["Every transition is moved up by 1.00 eV, which makes the least direct gap 1.77 eV, as in HSE06. That is also its band gap.", "The transition across r²SCAN+U's least direct gap is forbidden or nearly so: its Kane energy 2|p|²/m is under 0.01 eV. The first transition at that point whose mean Kane energy is 1 eV or more lies 1.23 eV higher.", "Some polarisation reaches 1 per μm at 1.90 eV, and at 2.00 eV all of them do, a spread of 0.10 eV. By axis, it is first reached at 1.90 eV across c and 2.00 eV along c.", "Up to 9 eV, the mean ε₂, smoothed by 0.1 eV, has peaks of 5.2 at 2.4 eV, 8.6 at 3.1 eV, 1.8 at 6.2 eV and 1.8 at 7.8 eV.", "Light of 589 nm lies above the direct gap, so the index there is the real part of a complex one, which we haven't tested and which can change fast with the wavelength. The mean index doesn't rise from 656 nm to 486, where it is 2.97 and 2.70, so it has no Abbe number.", "Sunlight (AM1.5G) offers 20.5 mA/cm² above the band gap of 1.77 eV, of which a film 500 nm thick on a mirror, with no reflection at its front, absorbs 17.3. With only the radiative loss of a perfect absorber with that gap, a film's efficiency would be 23.3%. That is as uncertain as the absorption near the edge.", "The shift exceeds the gap that it corrects, so the strength of the absorption near the edge is uncertain. Where that absorption is strong, the index is uncertain too, even at long wavelengths. In a magnet one shift for all transitions is crude, and those within an ion's own shell, which colour many such crystals, are missing. Its magnetic order, with its orbitals, has less symmetry than the given structure, and so adds to any difference between polarisations. Domains, or warmth, would average that part out.", "The order of its spins splits polarisations that the given structure makes alike, so the spread of the onsets is unsure, and the birefringence may owe something to that order.", "The remaining notes are on the crystal's structure and ground state.", "One compound that might be among its lowest competing phases, Cu₅Co₁₉O₃₂ (structure by analogy, space group R3m, with 56 atoms in its primitive cell), went uncalculated, so the energy above the hull may be too low.", "The magnetic order is undecided, since the lowest states are too close to rank with confidence.", "The gap depends on the order: in r²SCAN+U and on the same k-points, another state, with a net moment of 1.0 μB per formula unit, has a gap that is 0.24 eV narrower.", "The crystal has moments on Cu, which has no U, and in our tests on such compounds the gap in r²SCAN+U was typically a third of HSE06's."]}, "run_times": {"this_property": ["HSE06 single point with band energies (56 atoms, 18 k-points, bands at 10 k-points, spin-polarised): 3.5 min on 32 vCPUs (AMD EPYC).", "r²SCAN+U single point with independent-particle optics (56 atoms, 96 k-points, 426 bands, k·p interpolation between the k-points, spin-polarised): 8.1 min on 16 vCPUs (AMD EPYC).", "r²SCAN+U single point with independent-particle optics (56 atoms, 96 k-points, 1 k-point for the optics, 107 empty bands, spin-polarised): 5.0 min on 16 vCPUs (AMD EPYC).", "Together these used 5.3 vCPU-hours."]}}